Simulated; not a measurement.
{"formula": "Sr2InVO6", "space_group": "Fm-3m", "property": "effective masses", "method": {"name": "r²SCAN without spin–orbit coupling or phonons, as the bare bands' conductivity masses, averaged over each edge's carriers at 300 K", "program": "The DFT code and BoltzTraP2 26.3.1", "known_error": "In our tests against HSE06 with spin–orbit coupling, r²SCAN's mean masses were 8% off for the electrons of 12 semiconductors and 13% off for the holes of nine, which were mostly too light."}, "notes": ["The distance to the next band is the least at one k-point, among the states within 0.1 eV of the edge.", "The remaining notes are on the crystal's structure and ground state.", "The gap in r²SCAN is typically 20 to 30% too narrow, by our tests."], "values": {"electron_mass_mₑ": 2.7, "electron_density_of_states_mass_mₑ": 5.9, "effective_density_of_conduction_states_at_300_K_per_cm3": 3.6e+20, "conduction_bottom_at": "X", "distance_to_the_next_conduction_band_eV": 0.3, "hole_mass_mₑ": 2.0, "hole_density_of_states_mass_mₑ": 5.6, "effective_density_of_valence_states_at_300_K_per_cm3": 3.3e+20, "valence_top_at": "Γ", "distance_to_the_next_valence_band_eV": 0.0}, "structure": {"cell": {"a": 7.96}, "sites": [["Sr", "8c", 0.25, 0.25, 0.25], ["In", "4a", 0, 0, 0], ["V", "4b", 0.5, 0.5, 0.5], ["O", "24e", 0.2654, 0, 0]], "relaxed_in": "r²SCAN", "starting_structure": "a calculated one from the Materials Project"}, "ground_state": {"method": "r²SCAN", "program": "dft", "energy_above_hull_meV_per_atom": 129, "magnetic_order": "none"}, "notes_on_the_results": {"notes": ["Three bands meet at the valence top, to within 5 meV."]}, "run_times": {"this_property": ["r²SCAN single point with band energies, 2 runs (10 atoms, 4×4×4 k-mesh): 6 s (bands at 22 k-points) and 15 s (bands at 129 k-points) on 4 vCPUs (AMD EPYC).", "r²SCAN single point with band energies, 3 runs (10 atoms, 4×4×4 k-mesh): from 6 s (bands at 235 k-points) to 8 s (bands at 320 k-points) on 16 vCPUs (AMD EPYC), summing to 22 s.", "BoltzTraP2, band interpolation and Boltzmann transport (10 atoms, 6 bands, 354 irreducible k-points): 8 s on 4 vCPUs (AMD EPYC).", "Together these used 7.8 vCPU-minutes."]}}